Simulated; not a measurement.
{"formula": "Y3ZnAl2", "space_group": "P4/mmm", "property": "relaxed structure and formation energy", "method": {"name": "r²SCAN", "program": "dft", "known_error": "On alloys and other crystals with few anions or none in our tests, it missed measured formation enthalpies by 0.05 eV per atom and volumes by 1.5% on average. Its competing phases and elements may have used any of our builds. Put on one zero, their energies agreed within 0.13 meV per atom in nine of ten, but about one magnetic run in fifty ended in another state."}, "notes": ["A learned potential took the relaxation's first steps, and DFT finished it. No distortion of lower symmetry was looked for, except any that an order of spins or orbitals brings, so the crystal may be unstable against one.", "The hull is built from a list of measured and predicted phases of these elements, in the same method. Most of those were relaxed by a learned potential and then loosely by DFT, which in a few left the potential's cell as it was.", "In our tests the cohesive energies of 22 transition metals missed by 0.4 eV per atom on average, and a compound carries its elements' errors in proportion.", "The states at the Fermi level are averaged over about 0.1 eV.", "A label such as Y1 counts that element's sites, in the structure's order.", "The formation energy is relative to hcp Y (ferromagnetic in r²SCAN, unlike the real metal; the moments lower that metal by about 40 meV per Y atom), hcp Zn and fcc Al.", "Our list of phases has no other structure of this formula, so none was compared."], "values": {"formation_energy_eV_per_atom": -0.433, "energy_above_hull_meV_per_atom": 15, "cohesive_energy_eV_per_atom": 3.94, "band_gap_eV": 0.0, "states_at_fermi_level_per_eV_per_atom": 0.46, "unenhanced_sommerfeld_coefficient_mJ_per_K2_per_mol_of_atoms": 1.08, "density_g_per_cm3": 4.61, "volume_Å3_per_atom": 23.19, "magnetic_order": "none", "dimensions_of_bonding": 3, "is_polar": false, "nearest_neighbours_Å": {"Y–Zn": 3.07, "Y–Al": 3.12}, "neighbours": {"Y1": "8 Al at 3.14 Å and 4 Y at 3.56 Å", "Y2": "4 Zn at 3.07 Å, 4 Al at 3.12 Å and 5 Y (1 at 3.52 and 4 at 3.56 Å)", "Zn": "8 Y at 3.07 Å [cube]", "Al": "8 Y (4 at 3.12 and 4 at 3.14 Å)"}, "shortest_distances_of_other_pairs_Å": {"Zn–Zn": 3.56, "Al–Al": 3.56, "Zn–Al": 3.61}, "lowest_mixture_of_other_formulas": [{"formula": "YAl", "space_group": "Pbcm", "share_of_atoms": 0.667, "formation_energy_eV_per_atom": -0.479, "structure_is_by_analogy": true}, {"formula": "YZn", "space_group": "Pm-3m", "share_of_atoms": 0.333, "formation_energy_eV_per_atom": -0.386}], "energy_above_that_mixture_meV_per_atom": 15}, "structure": {"cell": {"a": 3.557, "c": 10.994}, "sites": [["Y", "1a", 0, 0, 0], ["Y", "2g", 0, 0, 0.3399], ["Zn", "1d", 0.5, 0.5, 0.5], ["Al", "2h", 0.5, 0.5, 0.1716]], "relaxed_in": "r²SCAN", "before_relaxation": {"source": "a calculated one from the Alexandria database", "space_group": "P4/mmm", "cell": {"a": 3.573, "c": 10.948}, "sites": [["Y", "1a", 0, 0, 0], ["Y", "2g", 0, 0, 0.3385], ["Zn", "1d", 0.5, 0.5, 0.5], ["Al", "2h", 0.5, 0.5, 0.171]]}}, "notes_on_the_results": {"notes": ["The relaxed crystal is itself among the listed phases, one from Alexandria.", "No lower state came from starting with parallel spins."]}, "run_times": {"relaxation_and_ground_state": ["The learned potential PET-MAD, first guess at the structure, which DFT may not use (6 atoms): 16 s on 4 vCPUs (AMD EPYC).", "r²SCAN single point, 5 runs (6 atoms): from 6 s (256 k-points, light settings) to 11 s (256 k-points, spin-polarised, light settings) on 4 vCPUs (AMD EPYC), summing to 47 s.", "r²SCAN relaxation (6 atoms, 288 k-points, 5 steps): 14 s on 4 vCPUs (AMD EPYC).", "r²SCAN single point with band energies (6 atoms, 324 k-points, bands at 170 k-points): 16 s on 4 vCPUs (AMD EPYC).", "Together these used 6.2 vCPU-minutes."]}}